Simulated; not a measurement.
{"formula": "YPdCuSn", "space_group": "F-43m", "property": "band gap", "method": {"name": "HSE06, without phonons or spin–orbit coupling", "program": "dft", "known_error": "In our tests HSE06 closed several narrow gaps, of up to 0.3 eV, and an optical one of 0.75 eV. A zero can also be false where the real crystal has a lower symmetry."}, "values": {"band_gap_eV": 0.0, "band_gap_with_spin_orbit_eV": null}, "structure": {"cell": {"a": 6.683}, "sites": [["Y", "4a", 0, 0, 0], ["Pd", "4c", 0.25, 0.25, 0.25], ["Cu", "4d", 0.75, 0.75, 0.75], ["Sn", "4b", 0.5, 0.5, 0.5]], "relaxed_in": "r²SCAN", "starting_structure": "a calculated one from the Open Quantum Materials Database"}, "ground_state": {"method": "r²SCAN", "program": "dft", "energy_above_hull_meV_per_atom": 105, "band_gap_eV": 0.0, "band_gap_with_spin_orbit_eV": 0.0, "magnetic_order": "none"}, "notes_on_the_results": {"notes": ["HSE06 with spin–orbit coupling wasn't run, since so plain a metal would have no gap with it either."]}, "run_times": {"this_property": ["HSE06 single point with band energies (4 atoms, 6×6×6 k-mesh, bands at 3 k-points): 11 s on 16 vCPUs (AMD EPYC)."]}}